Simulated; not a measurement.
{"material": "amorphous Dy₀.₇Ga₀.₃O₁.₅ on 4H-SiC", "family": "amorphous insulators on GaN and silicon carbide", "design": {"channel": "4H-SiC", "host": "Dy", "guest": "Ga", "share": 0.3, "nitrogen": 0}, "what": "one cell of amorphous Dy₀.₇Ga₀.₃O₁.₅", "formula": "Dy28Ga12O60", "method": "Quenched from the melt with the learned potential PET-MAD, which also gave the vibrations, and relaxed with its cell in r²SCAN (our DFT code). The gap with vibrations is from one snapshot, so its difference from the gap at rest is noisy. A gap is at Γ. It passes over one filled level for every 20 anions, and up to as many empty ones that are spread over fewer than ten atoms. The optical permittivity is from r²SCAN in VASP.", "check_against_measurements": {"summary": "Barriers for holes were compared with 18 photoemission values from three groups, mostly of simple oxides on GaN. A change of insulator within one group's values was 0.63 eV off, against 1.03 eV for predicting no change, but among the metal oxides alone it was hardly better than predicting no change. Barriers for electrons failed the same check (1.6 eV off, no better than no change), and oxynitrides, the interface's own dipole and the other properties are unchecked.", "properties": {"barrier for holes": {"bar": "missed, with an error in a change of 0.63 eV, where 0.5 was allowed and predicting no change gives 1.03", "least_change_taken_as_resolved": "0.65 eV"}}, "failed": {"barrier for electrons": "an error in a change of 1.63 eV, against a bar of 0.50 and 1.60 for predicting no change"}}, "known_limit": "Against 12 measured cases on GaN and SiC, ten of this method's conduction edges were within about 0.8 eV, as often high as low. MgO's was about 3 eV too low, and that of an oxide of Al and Ti 1.5 eV too high. So a change in the barrier for electrons between insulators was no better than predicting none. Where our DFT code holds a lanthanide's 4f shell in the core, it uses pslibrary's PAW files with an added f projector. That projector was set by agreement with VASP, so a repeat in VASP isn't wholly independent.", "caveats": ["The learned potential treated Dy as Y. DFT has Dy with its 4f shell in the core, so the edges leave out any 4f levels.", "By our own rule, a cell is partly crystallised if its cations' strongest Bragg peak is over half a perfect crystal's. Glassy ones have 0.15 to 0.4 of it, and some lie between.", "The hybrid's gaps of these glasses can miss those of real films by about 2 eV either way. Silica's is 9.9 eV against a measured 8.9 (Afanas'ev and Stesmans, 2000), and MgO's barriers on GaN are 2.3 eV for holes and 0.1 for electrons, against a measured 1.2 and 2.8 (Supardan and colleagues, 2019)."], "quench_ps": 13.8, "partly_crystallised": false, "density_g_cm3": 7.046, "optical_permittivity_zz": 3.557, "gap_ev": {"r2scan": 3.659, "hse06": 4.707, "dielectric_dependent_pbe0": 5.731, "dielectric_dependent_pbe0_with_vibrations": 5.574}, "cations": {"Dy": {"anions_around": 6.25, "median_bond_angstrom": 2.269}, "Ga": {"anions_around": 4.167, "median_bond_angstrom": 1.861}}, "largest_force_left_ev_angstrom": 0.035, "structure_from_learned_potential": {"lattice_angstrom": [[11.496, 0.0, 0.0], [0.0, 11.496, 0.0], [0.0, 0.0, 11.496]], "sites_fractional": [["O", 0.1371, 0.9207, 0.1385], ["Ga", 0.6947, 0.3517, 0.2743], ["O", 0.8959, 0.3575, 0.6309], ["O", 0.4254, 0.4462, 0.6968], ["Dy", 0.1448, 0.7632, 0.8491], ["Ga", 0.6657, 0.3127, 0.0336], ["O", 0.7245, 0.2291, 0.1782], ["Dy", 0.4186, 0.1111, 0.3649], ["O", 0.8829, 0.0576, 0.3922], ["O", 0.3579, 0.2231, 0.5305], ["Dy", 0.8514, 0.7396, 0.3497], ["O", 0.9713, 0.5981, 0.2734], ["Ga", 0.0257, 0.7745, 0.6038], ["O", 0.9522, 0.1765, 0.7935], ["O", 0.5037, 0.8013, 0.0784], ["Dy", 0.5834, 0.5304, 0.7804], ["Dy", 0.7202, 0.0393, 0.485], ["Dy", 0.7721, 0.2579, 0.7393], ["O", 0.306, 0.0032, 0.7072], ["Dy", 0.2701, 0.0601, 0.8889], ["O", 0.0877, 0.1728, 0.3149], ["O", 0.087, 0.9607, 0.8864], ["Ga", 0.1176, 0.5136, 0.9503], ["Dy", 0.059, 0.3234, 0.6958], ["O", 0.8474, 0.3727, 0.3384], ["O", 0.4579, 0.7153, 0.6879], ["O", 0.9499, 0.6469, 0.5314], ["O", 0.7118, 0.8612, 0.4192], ["O", 0.4632, 0.7858, 0.428], ["Ga", 0.9693, 0.4407, 0.2563], ["Ga", 0.8312, 0.9302, 0.087], ["O", 0.923, 0.073, 0.0891], ["Dy", 0.9567, 0.2558, 0.9674], ["O", 0.7647, 0.0783, 0.6693], ["O", 0.6554, 0.6605, 0.9183], ["O", 0.7827, 0.3134, 0.9243], ["O", 0.1532, 0.4459, 0.5699], ["O", 0.6964, 0.6702, 0.2304], ["O", 0.6946, 0.9543, 0.1618], ["Ga", 0.6165, 0.5703, 0.3368], ["Dy", 0.5265, 0.3096, 0.5632], ["Dy", 0.5706, 0.6073, 0.079], ["Dy", 0.5538, 0.0146, 0.0499], ["O", 0.7038, 0.6301, 0.4557], ["O", 0.0482, 0.7993, 0.382], ["O", 0.5739, 0.1833, 0.7209], ["Ga", 0.505, 0.2328, 0.8555], ["O", 0.4423, 0.5932, 0.9312], ["Dy", 0.798, 0.7438, 0.8318], ["Dy", 0.4706, 0.7797, 0.8806], ["O", 0.2579, 0.7301, 0.2391], ["O", 0.4589, 0.9731, 0.2433], ["O", 0.8351, 0.9076, 0.9296], ["O", 0.6441, 0.4361, 0.1399], ["O", 0.1201, 0.4269, 0.318], ["O", 0.5419, 0.9507, 0.5903], ["O", 0.7251, 0.8651, 0.7103], ["Dy", 0.3262, 0.8798, 0.1265], ["Dy", 0.9239, 0.9856, 0.7621], ["O", 0.1264, 0.1794, 0.5813], ["O", 0.0022, 0.9331, 0.5903], ["O", 0.2992, 0.8421, 0.9269], ["Dy", 0.6273, 0.7653, 0.576], ["O", 0.9741, 0.7729, 0.7594], ["O", 0.5471, 0.3852, 0.9084], ["Ga", 0.3669, 0.6823, 0.3445], ["O", 0.7259, 0.627, 0.6903], ["Dy", 0.1862, 0.2823, 0.1602], ["Ga", 0.0665, 0.0173, 0.0376], ["O", 0.223, 0.43, 0.0411], ["Ga", 0.2673, 0.1064, 0.5962], ["O", 0.6083, 0.4175, 0.3925], ["O", 0.2946, 0.6035, 0.4589], ["O", 0.3669, 0.0439, 0.0415], ["Dy", 0.5878, 0.8348, 0.2697], ["O", 0.5485, 0.9585, 0.8624], ["O", 0.6662, 0.4, 0.6567], ["Dy", 0.2936, 0.5703, 0.6464], ["O", 0.3194, 0.2501, 0.2905], ["Dy", 0.3592, 0.8628, 0.5803], ["O", 0.1362, 0.1624, 0.0138], ["O", 0.4804, 0.6084, 0.2613], ["O", 0.2149, 0.564, 0.8238], ["O", 0.1879, 0.7487, 0.6404], ["O", 0.902, 0.8239, 0.1807], ["Dy", 0.1076, 0.5905, 0.4269], ["Dy", 0.8026, 0.5072, 0.5654], ["Dy", 0.1937, 0.2955, 0.4352], ["Dy", 0.0651, 0.9936, 0.4206], ["O", 0.0713, 0.658, 0.9991], ["Dy", 0.9011, 0.1813, 0.2562], ["O", 0.0388, 0.3991, 0.8735], ["O", 0.273, 0.003, 0.464], ["O", 0.5895, 0.1695, 0.4384], ["O", 0.5852, 0.182, 0.9843], ["Ga", 0.6193, 0.0034, 0.7254], ["Dy", 0.0723, 0.7437, 0.1771], ["O", 0.9884, 0.3331, 0.1404], ["Dy", 0.3509, 0.4327, 0.8986], ["O", 0.3461, 0.2375, 0.8547]]}, "structure_after_r2scan": {"lattice_angstrom": [[11.62, -0.047, 0.027], [-0.047, 11.326, -0.207], [0.027, -0.207, 11.369]], "sites_fractional": [["O", 0.1416, 0.9238, 0.1467], ["Ga", 0.6859, 0.2972, 0.3407], ["O", 0.8961, 0.3715, 0.6445], ["O", 0.4219, 0.4442, 0.6867], ["Dy", 0.1393, 0.7679, 0.8462], ["Ga", 0.6793, 0.3096, 0.0724], ["O", 0.7261, 0.2217, 0.2029], ["Dy", 0.4207, 0.109, 0.3679], ["O", 0.888, 0.0461, 0.3967], ["O", 0.3635, 0.2172, 0.5343], ["Dy", 0.8455, 0.7341, 0.3306], ["O", 0.9709, 0.59, 0.2695], ["Ga", 0.0201, 0.7719, 0.6046], ["O", 0.9544, 0.1847, 0.7929], ["O", 0.5008, 0.8004, 0.0699], ["Dy", 0.574, 0.5428, 0.7664], ["Dy", 0.7305, 0.0281, 0.4924], ["Dy", 0.7741, 0.2698, 0.7523], ["O", 0.3073, 0.9982, 0.7077], ["Dy", 0.2709, 0.0636, 0.8917], ["O", 0.0886, 0.1681, 0.3241], ["O", 0.0844, 0.9616, 0.888], ["Ga", 0.1178, 0.5156, 0.9543], ["Dy", 0.0583, 0.3389, 0.704], ["O", 0.846, 0.3614, 0.3683], ["O", 0.4561, 0.7159, 0.6773], ["O", 0.9475, 0.6426, 0.5282], ["O", 0.7108, 0.8563, 0.4084], ["O", 0.4658, 0.7853, 0.4185], ["Ga", 0.9612, 0.4308, 0.2728], ["Ga", 0.8301, 0.9258, 0.0789], ["O", 0.9253, 0.0695, 0.0905], ["Dy", 0.9591, 0.251, 0.9744], ["O", 0.7663, 0.0898, 0.6755], ["O", 0.6488, 0.6708, 0.9019], ["O", 0.7806, 0.2993, 0.9479], ["O", 0.1538, 0.4498, 0.5677], ["O", 0.6992, 0.6752, 0.2039], ["O", 0.696, 0.9513, 0.1567], ["Ga", 0.6288, 0.5439, 0.2996], ["Dy", 0.5246, 0.3109, 0.5789], ["Dy", 0.5695, 0.6007, 0.0588], ["Dy", 0.556, 0.0215, 0.0531], ["O", 0.71, 0.6191, 0.4246], ["O", 0.051, 0.7936, 0.3776], ["O", 0.5766, 0.1901, 0.735], ["Ga", 0.5118, 0.2462, 0.8746], ["O", 0.4325, 0.6045, 0.9153], ["Dy", 0.7854, 0.7554, 0.8094], ["Dy", 0.4665, 0.789, 0.8738], ["O", 0.2628, 0.727, 0.2332], ["O", 0.4631, 0.9753, 0.2385], ["O", 0.8261, 0.9181, 0.9175], ["O", 0.6458, 0.4461, 0.1559], ["O", 0.1176, 0.4207, 0.3232], ["O", 0.5371, 0.9599, 0.5819], ["O", 0.7234, 0.8745, 0.6807], ["Dy", 0.3283, 0.8795, 0.1234], ["Dy", 0.9252, 0.994, 0.7616], ["O", 0.1343, 0.1858, 0.5963], ["O", 0.0042, 0.9329, 0.5915], ["O", 0.2957, 0.8475, 0.9226], ["Dy", 0.6219, 0.7598, 0.5531], ["O", 0.9677, 0.7727, 0.7601], ["O", 0.5439, 0.4073, 0.906], ["Ga", 0.3722, 0.6738, 0.3335], ["O", 0.7137, 0.6338, 0.6672], ["Dy", 0.1876, 0.289, 0.1668], ["Ga", 0.0699, 0.0155, 0.0446], ["O", 0.2226, 0.4324, 0.0425], ["Ga", 0.2695, 0.1049, 0.6018], ["O", 0.5985, 0.4136, 0.407], ["O", 0.2941, 0.6133, 0.4557], ["O", 0.3707, 0.0451, 0.0408], ["Dy", 0.5867, 0.8263, 0.2572], ["O", 0.5574, 0.9653, 0.8619], ["O", 0.669, 0.4024, 0.6609], ["Dy", 0.2909, 0.5715, 0.6422], ["O", 0.3194, 0.2444, 0.2949], ["Dy", 0.3589, 0.8577, 0.5717], ["O", 0.1382, 0.1631, 0.0199], ["O", 0.4874, 0.6044, 0.2479], ["O", 0.2057, 0.5486, 0.8156], ["O", 0.1815, 0.7455, 0.6403], ["O", 0.9082, 0.8232, 0.1683], ["Dy", 0.1076, 0.5931, 0.426], ["Dy", 0.7977, 0.5018, 0.5502], ["Dy", 0.195, 0.2911, 0.4423], ["Dy", 0.0694, 0.9868, 0.4203], ["O", 0.0807, 0.6658, 0.9977], ["Dy", 0.908, 0.1702, 0.2628], ["O", 0.0249, 0.4035, 0.8882], ["O", 0.273, 0.0015, 0.4614], ["O", 0.6143, 0.176, 0.4319], ["O", 0.5687, 0.2043, 0.0169], ["Ga", 0.6165, 0.0128, 0.7209], ["Dy", 0.0773, 0.7436, 0.1797], ["O", 0.985, 0.3225, 0.154], ["Dy", 0.3472, 0.4363, 0.8931], ["O", 0.3535, 0.2392, 0.8603]]}, "run_times": ["r²SCAN and HSE06 on the channel's crystal in our DFT code (8 atoms): 8 s on 16 vCPUs (Intel Xeon).", "melt, quench and vibrations of the glass with PET-MAD, 6 runs (100 atoms): 1,215 to 1,821 s each on 4 vCPUs (AMD EPYC, Intel Xeon).", "r²SCAN relaxation of the glass in our DFT code, 6 runs (100 atoms): 254 to 564 s each on 16 vCPUs (AMD EPYC, Intel Xeon).", "levels of the glass in our DFT code, once with HSE06 and twice with dielectric-dependent PBE0, 6 runs (100 atoms): 234 to 419 s each on 16 vCPUs (AMD EPYC).", "melt and quench of the insulator on the channel with PET-MAD, 10 runs (280 atoms): 932 to 1,899 s each on 16 vCPUs (AMD EPYC).", "r²SCAN relaxation of the stack in our DFT code, 10 runs (376 atoms): 204 to 371 s each on 16 vCPUs (AMD EPYC)."]}